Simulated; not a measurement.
{"formula": "CuC12N4H8Br2", "space_group": "P-1", "property": "band gap", "method": {"name": "HSE06, without phonons or spin–orbit coupling", "program": "dft", "known_error": "In our tests on 44 magnetic insulators of 3d metals, HSE06 missed the measured gap, mostly an edge of absorption, by 0.7 eV on average, and was usually too wide."}, "notes": ["The least direct gap is taken within one spin.", "HSE06's band edges were sought on its k-mesh, at points where the ground state's bands lie at or near their edges, and where its own levels pointed to a narrower gap. So a place that symmetry doesn't fix is usually taken from those bands, and is only rough.", "Excitations within a partly filled d shell can absorb light far below this gap.", "Coordinates of k are in the reciprocal axes of the conventional cell.", "The remaining notes are on the crystal's structure and ground state.", "r²SCAN+rVV10 can choose the wrong magnetic order, or give one to a crystal that really has none."], "caution": "The crystal's structure or ground state is in some doubt; see the notes after the results.", "structure": {"cell": {"a": 7, "b": 7.041, "c": 7.91, "alpha": 116.08, "beta": 106.94, "gamma": 100.02}, "sites": [["Cu", "1a", 0, 0, 0], ["C", "2i", 0.2029, 0.1663, 0.4398], ["C", "2i", 0.3127, 0.2467, 0.7906], ["C", "2i", 0.3681, 0.2437, 0.6305], ["C", "2i", 0.3851, 0.7222, 0.5163], ["C", "2i", 0.4203, 0.696, 0.3453], ["C", "2i", 0.4428, 0.1883, 0.2962], ["N", "2i", 0.2403, 0.1353, 0.2755], ["N", "2i", 0.257, 0.2334, 0.9103], ["H", "2i", 0.0382, 0.1284, 0.4185], ["H", "2i", 0.2248, 0.6732, 0.5059], ["H", "2i", 0.2894, 0.6321, 0.1977], ["H", "2i", 0.4662, 0.1589, 0.1587], ["Br", "2i", 0.1325, 0.6925, 0.8579]], "relaxed_in": "r²SCAN+rVV10", "starting_structure": "a measured one from the Crystallography Open Database"}, "values": {"band_gap_eV": 2.98, "gap_type": "between opposite spins", "valence_top_at": "near k = (0, 0.33, −0.67)", "conduction_bottom_at": "near k = (−0.37, 0.49, 0.23)", "least_direct_gap_eV": 3.33, "least_direct_gap_at": "zone-boundary point k = (0.5, −0.5, 0)", "sizes_of_the_largest_moments_within_atomic_spheres_μB": {"Cu": 0.65}}, "ground_state": {"method": "r²SCAN+rVV10", "program": "dft", "energy_above_hull_meV_per_atom": 305, "band_gap_eV": 1.31, "magnetic_order": "ferromagnetic", "kind_of_order_is_decided_in_this_method": false}, "notes_on_the_results": {"notes": ["The valence top is in the majority spin, and the conduction bottom in the other.", "The remaining notes are on the crystal's structure and ground state.", "Its volume ends 5% smaller than in the measured structure from which it began. The calculation leaves out thermal and zero-point expansion.", "The magnetic order is undecided, since the lowest states are too close to rank with confidence."]}, "run_times": {"this_property": ["HSE06 single point with band energies (27 atoms, 3×3×3 k-mesh, bands at 10 k-points, spin-polarised): 28 s on 16 vCPUs (AMD EPYC)."]}}